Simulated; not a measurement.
{"formula": "Na6OsO6", "space_group": "R-3", "property": "altermagnetism and spin splitting", "method": {"name": "r²SCAN", "program": "dft", "known_error": "Its classing of a given order agreed with a second analysis for all 137 antiferromagnets in our tests, so it is as sure as the calculated order and structure."}, "notes": ["These values belong to the calculated collinear order, which may well not be the real one, and another order would have others.", "The values leave out spin–orbit coupling.", "The remaining notes are on the crystal's structure and ground state.", "The magnetic orders were compared without spin–orbit coupling, which is strong on Os, and can change which is lowest.", "r²SCAN can choose the wrong magnetic order, or give one to a crystal that really has none."], "caution": "The crystal's structure or ground state is in some doubt; see the notes after the results.", "structure": {"cell": {"a": 8.82, "c": 7.362}, "sites": [["Na", "18f", 0.0471, 0.2609, 0.6695], ["Os", "3a", 0, 0, 0], ["O", "18f", 0.0447, 0.1978, 0.1549]], "relaxed_in": "r²SCAN", "starting_structure": "a calculated one, made by putting other elements into a structure from the Materials Project or the Crystallography Open Database and relaxing it with the learned potential PET-OMat"}, "values": {"is_altermagnet": false, "largest_spin_moment_within_a_sphere_μB": 0.9}, "ground_state": {"method": "r²SCAN", "program": "dft", "energy_above_hull_meV_per_atom": 0, "magnetic_order": "antiferromagnetic"}, "notes_on_the_results": {"notes": ["In the calculated order, spins are opposed in 1/3 of the Os–Os pairs at 5.65 Å and in 2/3 at 7.07 Å. The real crystal's pattern can be another.", "It isn't an altermagnet, since a translation takes one spin's atoms to the other's, which makes the two spins' bands the same at every k-point. None of the orders that were searched is one.", "The remaining notes are on the crystal's structure and ground state.", "In its magnetic order, a distortion strains the crystal by up to 0.4% and shifts atoms by up to 0.03 Å, which is averaged out in the structure that is given.", "Without a U, the gap in r²SCAN of a compound with moments on an open d shell can be several times too narrow."]}}